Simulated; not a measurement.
{"formula": "La2Al2Ge2C", "space_group": "C2/m", "property": "electric field gradients and quadrupole couplings", "method": {"name": "r²SCAN", "program": "dft", "known_error": "In our tests on 74 crystals, 83 quadrupole couplings of various elements lay typically 10% from the measured ones, and within 25% four times in five, though small ones can be far off."}, "notes": ["The gradients are for atoms at rest. Vzz is the tensor's principal value of largest size. A coupling is the size of eQVzz/h, for the isotope's tabulated quadrupole moment Q (Stone, IAEA, INDC(NDS)-0833, 2021)."], "caution": "Some of these results are doubtful; see the notes after them.", "values": {"sites": {"La": {"Vzz_1e21_V_per_m2": 9.27, "asymmetry": 0.87, "isotope": "139La", "quadrupole_coupling_size_MHz": 46.2, "highest_NQR_line_MHz": 9.1}, "Al": {"Vzz_1e21_V_per_m2": -2.53, "asymmetry": 0.62, "Vzz_axis": "towards a neighbouring C", "isotope": "27Al", "quadrupole_coupling_size_MHz": 8.98, "highest_NQR_line_MHz": 2.53}, "Ge": {"Vzz_1e21_V_per_m2": 3.53, "asymmetry": 0.45, "isotope": "73Ge", "quadrupole_coupling_size_MHz": 16.7, "highest_NQR_line_MHz": 2.74}, "C": {"Vzz_1e21_V_per_m2": 0.22, "asymmetry": 0.01}}}, "structure": {"cell": {"a": 11.858, "b": 4.026, "c": 7.239, "beta": 122.48}, "sites": [["La", "4i", 0.4536, 0, 0.7146], ["Al", "4i", 0.1856, 0, 0.0798], ["Ge", "4i", 0.1787, 0, 0.7058], ["C", "2a", 0, 0, 0]], "relaxed_in": "r²SCAN", "starting_structure": "a calculated one from the Alexandria database"}, "ground_state": {"method": "r²SCAN", "program": "dft", "energy_above_hull_meV_per_atom": 50, "magnetic_order": "none"}, "notes_on_the_results": {"notes": ["By Löwdin's projections, Al's p orbital along the axis of Vzz holds 0.62 electrons, and the two across it 0.63 each on average. These counts move charge from anions to cations, so they compare only between sites with like neighbours, and to about 0.03 electron. In our tests an imbalance of under 0.2 electron followed the gradient poorly.", "At La, Ge and C, a coarser mesh of k-points may change the gradient by up to a quarter, or by 0.04 × 10²¹ V/m² where it is small.", "Where the asymmetry is near 1, Vzz's sign and axis say little."]}, "run_times": {"this_property": ["r²SCAN single point with electric field gradients, 2 runs (7 atoms): 13 s (1,536 k-points) and 21 s (2,640 k-points) on 16 vCPUs (AMD EPYC).", "r²SCAN single point (7 atoms, 576 k-points): 26 s on 4 vCPUs (AMD EPYC).", "Together these used 11 vCPU-minutes."]}}